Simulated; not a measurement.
{"formula": "Mg4PdPt", "space_group": "C2/m", "property": "relaxed structure and formation energy", "method": {"name": "r²SCAN", "program": "our DFT code", "known_error": "On alloys and other crystals with few anions or none in our tests, it missed measured formation enthalpies by 0.05 eV per atom and volumes by 1.5% on average. Its competing phases and elements may have used any of our builds. Put on one zero, their energies agreed within 0.13 meV per atom in nine of ten, but about one magnetic run in fifty ended in another state."}, "notes": ["A learned potential took the relaxation's first steps, and DFT finished it. No distortion of lower symmetry was looked for, except any that an order of spins or orbitals brings, so the crystal may be unstable against one.", "The values with spin–orbit coupling rest on a further run, with no atom moved. All the others leave it out. In our tests on six compounds, our DFT code and VASP differed by 0.01 eV per atom on average in the coupling's effect on the formation energy.", "The hull is built from a list of measured and predicted phases of these elements, in the same method. Most of those were relaxed by a learned potential and then loosely by DFT, which in a few left the potential's cell as it was.", "In our tests the cohesive energies of 22 transition metals missed by 0.4 eV per atom on average, and a compound carries its elements' errors in proportion.", "The states at the Fermi level are averaged over about 0.1 eV.", "A label such as Mg1 counts that element's sites, in the structure's order.", "The formation energy is relative to hcp Mg, fcc Pd (ferromagnetic in r²SCAN, unlike the real metal; the moments lower that metal by about 10 meV per Pd atom) and fcc Pt.", "Our list of phases has no other structure of this formula, so none was compared."], "values": {"formation_energy_eV_per_atom": -0.587, "energy_above_hull_meV_per_atom": 65, "cohesive_energy_eV_per_atom": 3.36, "band_gap_eV": 0.0, "states_at_fermi_level_per_eV_per_atom": 0.32, "unenhanced_sommerfeld_coefficient_mJ_per_K2_per_mol_of_atoms": 0.76, "density_g_per_cm3": 6.28, "volume_Å3_per_atom": 17.58, "magnetic_order": "none", "formation_energy_with_spin_orbit_eV_per_atom": -0.571, "band_gap_with_spin_orbit_eV": 0.0, "states_at_fermi_level_with_spin_orbit_per_eV_per_atom": 0.33, "dimensions_of_bonding": 3, "is_polar": false, "nearest_neighbours_Å": {"Mg–Pt": 2.71, "Mg–Pd": 2.73}, "neighbours": {"Mg1": "2 Pt at 2.72 Å, 2 Pd at 2.73 Å and 9 Mg at 2.92 to 3.27 Å", "Mg2": "2 Pt at 2.71 Å, 2 Pd at 2.73 Å and 9 Mg at 2.92 to 3.27 Å", "Pd": "8 Mg at 2.73 Å [cube]", "Pt": "8 Mg (4 at 2.71 and 4 at 2.72 Å) [cube]"}, "shortest_distances_of_other_pairs_Å": {"Pd–Pt": 3.25, "Pd–Pd": 3.25, "Pt–Pt": 3.25}, "lowest_mixture_of_other_formulas": [{"formula": "Mg3Pt", "space_group": "P6_3cm", "share_of_atoms": 0.667, "formation_energy_eV_per_atom": -0.62, "structure_is_from": "the Materials Project"}, {"formula": "MgPd", "space_group": "Pm-3m", "share_of_atoms": 0.333, "formation_energy_eV_per_atom": -0.717, "structure_is_from": "the Materials Project"}], "energy_above_that_mixture_meV_per_atom": 65}, "structure": {"cell": {"a": 10.492, "b": 3.254, "c": 6.496, "beta": 108.02}, "sites": [["Mg", "4i", 0.3533, 0, 0.1786], ["Mg", "4i", 0.354, 0, 0.6752], ["Pd", "2a", 0, 0, 0], ["Pt", "2c", 0, 0, 0.5]], "relaxed_in": "r²SCAN", "before_relaxation": {"source": "a calculated one from the Alexandria database", "space_group": "C2/m", "cell": {"a": 10.312, "b": 3.327, "c": 6.58, "beta": 108.48}, "sites": [["Mg", "4i", 0.3517, 0, 0.1781], ["Mg", "4i", 0.3517, 0, 0.6734], ["Pd", "2a", 0, 0, 0], ["Pt", "2c", 0, 0, 0.5]]}}, "notes_on_the_results": {"notes": ["No lower state came from starting with parallel spins."]}, "run_times": {"relaxation_and_ground_state": ["The learned potential PET-MAD, first guess at the structure, which DFT may not use (6 atoms): 10 s on 4 vCPUs (AMD EPYC).", "Our DFT code, r²SCAN single point, 5 runs (6 atoms): from 6 s (288 k-points, light settings) to 15 s (972 k-points) on 4 vCPUs (AMD EPYC), summing to 55 s.", "Our DFT code, r²SCAN relaxation, 2 runs (6 atoms): 10 s (972 k-points, 6 steps) and 15 s (400 k-points, 14 steps) on 16 vCPUs (AMD EPYC).", "Our DFT code, r²SCAN single point with band energies (6 atoms, 480 k-points, bands at 516 k-points): 8 s on 16 vCPUs (AMD EPYC).", "Our DFT code, r²SCAN single point with density of states (6 atoms, 225 k-points, 1,800-point k-mesh for the density of states): 10 s on 16 vCPUs (AMD EPYC).", "Our DFT code, r²SCAN+SOC single point with density of states (6 atoms, 225 k-points, 1,800-point k-mesh for the density of states): 24 s on 16 vCPUs (AMD EPYC).", "Together these used 22 vCPU-minutes."]}}